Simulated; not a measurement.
{"fragment": "AlH(CH3)Br", "formula": "AlCH4Br", "face": "Al₃Ti(110)", "about": "Part of a network of reactions for the thermal atomic layer deposition of Al3Ti on itself. The slab was cut from the crystal at rev-vdW-DF2's lattice (a = 3.833, c = 8.610 Å), and is 8.1 Å thick, with its lowest 57% of atoms held and Al outermost. In rev-vdW-DF2 it had the lowest surface energy of 23 endings of 9 low-index faces that aren't polar, each in its smallest cell, at chemical potentials midway between those of the film's equilibria with its two neighbouring solids. In rev-vdW-DF2's tests of this slab with Cl, CO and an adatom, a finer k-mesh than the energies' moved an energy of adsorption by up to 0.03 eV (1.9%), a wider cell (where the site was the same) by 0.007 eV (0.5%), and more held layers by 0.07 eV (4.5%), where the percentages are of those energies' mean size.", "method": "Plane-wave PAW DFT. rev-vdW-DF2 made the structures and vibrations, from starts that learned potentials proposed, and r²SCAN+rVV10, optB88-vdW and RPBE are single points on those structures. optB88-vdW is close kin to rev-vdW-DF2, so their agreement shows little, and RPBE has no dispersion, so it binds large fragments too weakly. A star marks what is adsorbed. Each fragment is alone in its cell on a clean face, where a film that grows is crowded and rough. Energies are electronic, with no zero-point energy unless they say so. The slab is Al66Ti18, with its lowest 48 atoms held, in a cell of 1.40 nm² by 25 Å, with a dipole correction. Its k-mesh is 2×2 shifted for structures and 3×3 shifted for energies, which are extrapolated from a Gaussian smearing of 0.2 eV. Each energy had a search for lower electronic states. rev-vdW-DF2's also tested for a magnet, and the other methods have spin only where it found one. Free molecules and solids were relaxed in rev-vdW-DF2 too, in cells and meshes of their own, and each method has one cutoff for them and the slab. Atoms count as bonded within 1.22 times the sum of their covalent radii plus 0.1 Å, and hollows of different stacking aren't told apart. Wavenumbers are with the slab held still, so by the reduced mass the stretch of a bond to one of its atoms is too low, by up to about half where that atom is much the lighter.", "search": "The learned potential PET-MAD relaxed 112 starts, which were made by docking it at random sites. It then tried 64 changes to the lowest. Another learned potential relaxed 144 more starts. DFT relaxed 3 of the proposed structures.", "known_errors": ["Against 9 binding energies of H, O and small molecules on Ru, Rh and Ir, derived from measurements, the mean absolute error was 0.33 eV (29% of the mean size) in rev-vdW-DF2, 0.49 (43%) in r²SCAN+rVV10, 0.33 (29%) in optB88-vdW and 0.29 (25%) in RPBE. In rev-vdW-DF2, all of them were too strong. RPBE's error is mostly that of NH₃ and two alkanes, which it binds too weakly or not at all. In rev-vdW-DF2, 7 differences between them of over 0.2 eV (0.61 on average) were 25% off, and 100% had the right sign. So rev-vdW-DF2 missed our pass mark (0.2 eV and 25%, with differences under 50% off and 85% right in sign). Trends between faces are barely tested. No measured case had a halogen, a precursor or a large ligand, or was on Mo or a compound.", "In all 26 whole reactions that were checked against tabulated enthalpies (of metal halides, carbonyls and RuO₄), all four methods put the way from the gaseous precursor to the film too far uphill, by a mean 1.6 to 1.9 eV a molecule (47% to 57% of the mean size). Their spread doesn't show this error, and how it's shared among the steps is unknown.", "A random 75 early fragments were searched again, about three times as hard and from another seed. In rev-vdW-DF2 that found a state over 0.1 eV lower (3% of a mean formation energy) in 6 of them, by at most 0.8 eV. The larger ones among them had had about 50 to 65 starts on PET-MAD, where later ones have 112."], "first_starts_that_became_something_else_on_PET-MAD": {"Al(CH3)Br* + H*": 10, "AlH(CH3)* + Br*": 8, "Al(CH3)* + Br* + H*": 1}, "adsorption_energy_eV": {"reaction": "AlH(CH3)Br(g) → AlH(CH3)Br*", "rev-vdW-DF2": -1.84, "r²SCAN+rVV10": -2.02, "optB88-vdW": -1.81, "RPBE": -1.17, "range": "0.85 eV, 50% of their mean size (0.21 eV without RPBE)", "signs": "agree"}, "formation_energy_eV": {"reaction": "Al(solid) + HBr(g) + CH4(g) → AlH(CH3)Br* + 0.5 H2(g)", "rev-vdW-DF2": -1.86, "r²SCAN+rVV10": -1.97, "optB88-vdW": -2.03, "RPBE": -1.16, "range": "0.87 eV, 50% of their mean size (0.17 eV without RPBE)", "signs": "agree"}, "desorption": {"about": "Whole, by detailed balance with an ideal gas, assuming that every collision sticks with no barrier, on 15 sites a nm². It may react sooner. The adsorbate's atoms vibrate harmonically on a rigid slab, with imaginary modes and those under 50 cm⁻¹ raised to that, which understates the entropy of what is loosely bound.", "°C": [200, 300, 400], "rev-vdW-DF2_zero_point_change_on_adsorbing_eV": 0.02, "free_energy_of_adsorption_at_10_Pa_eV": {"rev-vdW-DF2": [-0.5, -0.23, 0.03], "r²SCAN+rVV10": [-0.68, -0.41, -0.14], "optB88-vdW": [-0.47, -0.2, 0.07], "RPBE": [0.17, 0.44, 0.71]}, "log10_rate_constant_per_s": {"rev-vdW-DF2": [-1.5, 1.8, 4.0], "r²SCAN+rVV10": [-3.4, 0.2, 2.7], "optB88-vdW": [-1.1, 2.1, 4.3], "RPBE": [5.7, 7.7, 9.1], "range": [9.1, 7.5, 6.4], "range_without_RPBE": [2.3, 1.9, 1.6]}}, "in_rev-vdW-DF2": {"bonded": "Al to 4 Al and 1 Ti; Br to 1 Al; H to 1 Al", "bonds_to_the_slab_Å": {"Al1–Al(s)": [2.7, 2.92, 3.0, 3.15], "Al1–Ti(s)": [2.79], "Br2–Al(s)": [2.54], "H7–Al(s)": [1.74]}, "own_bonds_Å": {"Al1–Br2": 2.58, "Al1–C3": 1.98, "C3–H4": 1.1, "C3–H5": 1.1, "C3–H6": 1.1, "Al1–H7": 1.83}, "bader_charge_e": -1.0, "bader_charges_e": {"Al1": 1.37, "Br2": -0.81, "C3": -0.7, "H4": 0.01, "H5": -0.01, "H6": -0.01, "H7": -0.85}, "work_function_eV": {"clean": 4.3, "with_it": 4.53}, "d_band_centre_of_the_bonded_atoms_when_clean_eV": 1.23, "largest_move_of_a_slab_atom_Å": 0.15, "wavenumbers_cm-1": "35 56 73 89 114 140 172 185 246 533 596 636 643 1024 1171 1323 1388 1392 2919 2987 3005", "poses_and_their_eV_above_it_on_the_structures_mesh": [["Al to 4 Al and 1 Ti; Br to 1 Al; H to 1 Al", 0.0], ["Al to 3 Al and 1 Ti; Br to 1 Al; H to 1 Al", 0.05]], "structure_Å": "Al1 0.00 0.00 1.49; Br2 -1.46 1.82 2.58; C3 1.30 -0.33 2.95; H4 0.84 -0.14 3.93; H5 1.67 -1.37 2.95; H6 2.18 0.33 2.85; H7 -1.20 -1.36 1.78; Ti(s) 0.12 0.21 -1.29; Al(s) -1.30 -1.94 0.15; Al(s) 1.47 2.33 -0.05; Al(s) 1.48 -1.96 -0.09; Al(s) -1.29 2.33 0.10"}, "run_times": ["a search for a fragment's poses with the learned potential PET-MAD (91 atoms): 382 s on 16 vCPUs (AMD EPYC).", "relaxations with a learned potential, and not DFT (91 atoms): 17 s on one shared H100.", "rev-vdW-DF2 relaxation of a slab, 4 runs (84 to 91 atoms): 22 to 89 s each on 16 vCPUs (AMD EPYC, Intel Xeon).", "rev-vdW-DF2 single point on a slab, with a search for lower electronic states, 4 runs (84 to 91 atoms): 16 to 329 s each on 16 vCPUs (AMD EPYC, Intel Xeon).", "r²SCAN+rVV10 single point on a slab, with a search for lower electronic states, 2 runs (84 to 91 atoms): 87 to 107 s each on 16 vCPUs (AMD EPYC).", "optB88-vdW single point on a slab, with a search for lower electronic states, 2 runs (84 to 91 atoms): 23 to 38 s each on 16 vCPUs (AMD EPYC).", "RPBE single point on a slab, with a search for lower electronic states, 2 runs (84 to 91 atoms): 21 to 233 s each on 16 vCPUs (AMD EPYC, Intel Xeon).", "rev-vdW-DF2 force constants of an adsorbate by finite differences in the DFT code, 2 runs (91 atoms): 168 to 818 s each on 16 vCPUs (AMD EPYC)."]}